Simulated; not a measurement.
{"formula": "ErCl3", "space_group": "C2/m", "property": "lattice thermal conductivity", "of": {"temperature_K": 300}, "method": {"name": "the phonons' Boltzmann equation with three-phonon, four-phonon and isotope scattering, and wave-like tunnelling between branches, on forces from r²SCAN+rVV10", "program": "Our DFT code, phono3py 4.13 and FourPhonon 1.3, with our own scripts for the force constants", "known_error": "In our test of r²SCAN+rVV10 near 300 K on 14 crystals of layers or chains, and none of molecules, it was typically a factor of 1.4 from the measured value, and mostly too high."}, "notes": ["The conductivity is a mean over directions, for the perfect lattice as it is at 0 K, whether or not that survives to this temperature.", "The force constants were fitted to the forces in 178 randomly displaced supercells, with Born charges found by perturbation theory in our DFT code with r²SCAN.", "Across weak bonds the value is the least sure: in three layered crystals, other random supercells moved it by 11 to 24%, and the ratio of the best direction to the worst by up to 37%.", "The strongest bonds set the cubic forces' share, which says little of a loosely held atom.", "The carriers' medians are weighted by the heat that each mode carries, and that of the free path needn't be the product of the other two. These medians follow whichever modes still carry the heat, so more scattering can raise them.", "The carriers' speed along a direction is only its part that way, and the figures that name no direction are of the mean.", "Branches are counted from the lowest at each wavevector.", "The phonons' mesh has 1,210 wavevectors, and a listed mode's share of the heat is that of all its equivalent wavevectors together. The modes nearest Γ also stand for the longer waves that the mesh misses, so their shares, and those of the lowest frequencies, depend on the mesh. The four-phonon rates are sampled at random, so the lifetime and share of a mode that is scattered mostly that way can be far off.", "Tunnelling between branches is in the conductivity, and is left out of the shares of the heat and of the medians.", "The 4f levels of Er, which scatter phonons and hold heat in a real crystal, are left out.", "An element's sites are numbered in the order in which the structure lists them.", "Wavevectors q are in the reciprocal axes of the conventional cell. After ≡ comes the shortest equivalent one.", "Our tests of these vibrations against measurement had no crystal with a partly filled 4f shell in the core.", "The remaining notes are on the crystal's structure and ground state.", "A real form can lie above another if it is made at high pressure or temperature. DFT can also misrank two forms, as r²SCAN puts rutile above anatase, and hcp Co above bcc.", "Er is calculated as trivalent, with its 4f electrons held in the core, so their moment and levels are left out. Its PAW file is pslibrary's, regenerated with an added f projector that was set by agreement with VASP.", "The gap in r²SCAN+rVV10 is usually too narrow, but the 4f levels that are left out, above all Pr's and Tb's, can really lie inside a wide gap, and make the real one narrower still."], "structure": {"cell": {"a": 6.743, "b": 11.64, "c": 6.32, "beta": 110.66}, "sites": [["Er", "4g", 0, 0.1663, 0], ["Cl", "4i", 0.2205, 0, 0.2508], ["Cl", "8j", 0.2414, 0.1779, 0.7561]], "relaxed_in": "r²SCAN+rVV10", "starting_structure": "a measured one from the Crystallography Open Database"}, "values": {"conductivity_W_per_m_K": 1.2, "conductivity_by_axis_W_per_m_K": {"a": 1.6, "b": 1.5, "c": 0.67}, "principal_conductivities_W_per_m_K": [0.54, 1.5, 1.6], "isotopically_pure_conductivity_W_per_m_K": 1.2, "conductivity_in_100_nm_grains_W_per_m_K": 0.96, "conductivity_by_axis_within_one_100_nm_grain_W_per_m_K": {"a": 1.2, "b": 1.2, "c": 0.54}, "frequency_below_which_heat_is_carried_in_100_nm_grains_cm-1": {"50%": 33, "90%": 102}, "percent_of_heat_by_the_lowest_three_branches_in_100_nm_grains": 62, "lattice_thermal_diffusivity_mm2_per_s": 0.9, "isochoric_heat_capacity_MJ_per_m3_K": 1.34, "heat_carriers": {"median_free_path_nm": 14, "median_speed_km_per_s": 1.5, "median_lifetime_ps": 8.8, "percent_of_heat_capacity_that_carries_half_the_heat": 1.7}, "heat_carriers_along_the_best_direction": {"median_speed_km_per_s": 1.3, "median_lifetime_ps": 8.0, "percent_of_heat_capacity_that_carries_half_the_heat": 1.1}, "heat_carriers_along_the_worst_direction": {"median_speed_km_per_s": 0.89, "median_lifetime_ps": 13, "percent_of_heat_capacity_that_carries_half_the_heat": 0.52}, "frequency_below_which_heat_is_carried_cm-1": {"50%": 29, "90%": 98}, "percent_of_heat_by_frequency_cm-1": {"0 to 20": 30, "20 to 40": 37, "40 to 60": 13, "60 to 80": 5, "80 to 100": 7, "100 to 120": 5, "over 120": 4}, "percent_of_heat_by_branch": {"1": 19, "2": 18, "3": 32, "4": 11, "5": 1, "6": 1, "7 to 24": 17}, "modes_that_carry_the_most_heat": [{"branch": 3, "at": "q = (0, 1/5, 0)", "equivalent_wavevectors": 2, "frequency_cm-1": 17, "speed_km_per_s": 2.9, "lifetime_ps": 79, "percent_of_heat": 3.8}, {"branch": 3, "at": "q = (1/11, 0, 0)", "equivalent_wavevectors": 2, "frequency_cm-1": 13, "speed_km_per_s": 2.8, "lifetime_ps": 100, "percent_of_heat": 3.3}, {"branch": 3, "at": "q = (1/11, 1/5, 0)", "equivalent_wavevectors": 4, "frequency_cm-1": 21, "speed_km_per_s": 2.7, "lifetime_ps": 38, "percent_of_heat": 2.5}, {"branch": 3, "at": "q = (1/11, 0, −1/11)", "equivalent_wavevectors": 2, "frequency_cm-1": 14, "speed_km_per_s": 2.6, "lifetime_ps": 53, "percent_of_heat": 1.7}, {"branch": 3, "at": "q = (0, 1/5, 1/11)", "equivalent_wavevectors": 4, "frequency_cm-1": 18, "speed_km_per_s": 2.6, "lifetime_ps": 26, "percent_of_heat": 1.6}, {"branch": 3, "at": "q = (1/11, 1/5, −1/11)", "equivalent_wavevectors": 4, "frequency_cm-1": 22, "speed_km_per_s": 2.7, "lifetime_ps": 25, "percent_of_heat": 1.6}, {"branch": 1, "at": "q = (1/11, 0, 0)", "equivalent_wavevectors": 2, "frequency_cm-1": 6, "speed_km_per_s": 1.3, "lifetime_ps": 180, "percent_of_heat": 1.3}, {"branch": 3, "at": "q = (0, 0, 1/11)", "equivalent_wavevectors": 2, "frequency_cm-1": 11, "speed_km_per_s": 2.1, "lifetime_ps": 59, "percent_of_heat": 1.2}], "heat_capacity_weighted_anharmonic_linewidth_percent_of_frequency": 3.8, "cubic_forces_at_classical_thermal_displacements_percent_of_harmonic": 21, "four_phonon_percent_of_heat_carrying_phonons_scattering": 26, "tunnelling_percent_of_conductivity": 10}, "ground_state": {"method": "r²SCAN+rVV10", "program": "our DFT code", "energy_above_hull_meV_per_atom": 12, "magnetic_order_without_4f_moments": "none"}, "notes_on_the_results": {"notes": ["The direction of the lowest principal value lies along the normal to a and b.", "The conductivity would be 35% higher without four-phonon scattering, and 1% lower in the relaxation-time approximation.", "Our own correction for the longest sound waves, which phono3py's mesh samples poorly, gives 9% of the conductivity.", "The grains' walls are taken to scatter every phonon. The conductivity in grains includes 0.12 W/(m K) of tunnelling, which was calculated again with the walls' scattering added to the modes' widths. The values by axis within one grain include tunnelling.", "Tunnelling isn't calculated again for the mean values without four-phonon scattering and with one isotope of each element, but is held at 0.12 W/(m K).", "By the fitted force constants, the lowest optical mode at Γ is 46 cm⁻¹, with 83% of its kinetic energy on Er and 17% on Cl (12% on Cl2); and the lowest mode of the waves that double the cell, at the zone-boundary point q = (1, 0, 0) ≡ (0, 1, 0), is 16 cm⁻¹, with 53% of its kinetic energy on Er and 47% on Cl (42% on Cl2). Under 40 cm⁻¹ the fit can be off by tens of cm⁻¹, and can hide a weak instability. A mode can be low because its atoms are heavy, so these shares needn't show which atom is held most loosely.", "A separate calculation of its harmonic spectrum, by frozen waves, found no imaginary mode at its own wavevectors.", "The remaining notes are on the crystal's structure and ground state.", "The crystal lies 12 meV per atom above another structure of this formula, one built by analogy with a form of DyCl₃, in space group Cmcm."]}, "run_times": {"this_property": ["Drawing of randomly displaced supercells: 2 s on 4 vCPUs (AMD EPYC).", "Our DFT code, r²SCAN+rVV10 single point, 88 runs: from 6 s (40 atoms, 4 k-points) to 16 s (40 atoms, 9 k-points) on 16 vCPUs (AMD EPYC), summing to 15 min.", "Our DFT code, r²SCAN+rVV10 single point, 94 runs: from 11 s (24 atoms, 4 k-points) to 21 s (32 atoms, 4 k-points) on 4 vCPUs (AMD EPYC), summing to 25 min.", "Our DFT code, r²SCAN DFPT permittivity and Born charges with their ground state (8 atoms, 36 k-points, 48-point k-mesh for the field's response in a reduced basis, 192-point k-mesh for the sum of the electric susceptibility): 60 s on 16 vCPUs (AMD EPYC).", "phono3py and FourPhonon, phonon Boltzmann transport with three-phonon scattering and randomly sampled four-phonon processes, after a fit of force constants to given forces (8 atoms, 1,210 three-phonon q-points): 7.0 min on 16 vCPUs (Intel Xeon).", "Together these used 7.7 vCPU-hours."]}}